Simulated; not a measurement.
{"formula": "Sr2AcCoO5", "space_group": "I4/mcm", "property": "relaxed structure and formation energy", "method": {"name": "r²SCAN+U (U = 2.3 eV on Co)", "program": "dft", "known_error": "On oxides and halides with a U in our tests, it missed measured formation enthalpies by 0.03 eV per atom and volumes by 1% on average."}, "notes": ["A learned potential took the relaxation's first steps, and DFT finished it. No distortion of lower symmetry was looked for, except any that an order of spins or orbitals brings, so the crystal may be unstable against one.", "The values with spin–orbit coupling rest on a further run, with no atom moved and the spins started along c. All the others leave it out.", "The hull is built from a list of measured and predicted phases of these elements, in the same method. Most of those were relaxed by a learned potential and then loosely by DFT, which in a few left the potential's cell as it was.", "The energies of the metals with a U, and of O₂, F₂ and Cl₂, each have a shift that is fitted to measured formation enthalpies.", "A label such as O1 counts that element's sites, in the structure's order.", "The formation energy is relative to fcc Sr (ferromagnetic in r²SCAN, unlike the real metal; the moments lower that metal by about 8 meV per Sr atom), Co's fitted energy, fcc Ac and O₂'s fitted energy.", "Our list of phases has no other structure of this formula, so none was compared.", "Actinium has no stable isotope, so this crystal is radioactive.", "Its gap is called direct or indirect in the zone of the magnetic cell, which is twice as large as the crystal's primitive cell and folds its bands.", "In our tests on oxides, the gap in r²SCAN with a U missed measured ones by 0.5 eV on average, and was about as often too wide as too narrow.", "r²SCAN+U can choose the wrong magnetic order, or give one to a crystal that really has none."], "caution": "Some of these results are doubtful; see the notes after them.", "structure": {"cell": {"a": 6.782, "c": 11.47}, "sites": [["Sr", "8h", 0.17, 0.67, 0], ["Co", "4b", 0, 0.5, 0.25], ["Ac", "4a", 0, 0, 0.25], ["O", "4c", 0, 0, 0], ["O", "16l", 0.1501, 0.6501, 0.3501]], "relaxed_in": "r²SCAN+U (U = 2.3 eV on Co)", "before_relaxation": {"source": "a calculated one from the Alexandria database", "space_group": "I4/mcm", "cell": {"a": 6.833, "c": 11.547}, "sites": [["Sr", "8h", 0.1713, 0.6713, 0], ["Co", "4b", 0, 0.5, 0.25], ["Ac", "4a", 0, 0, 0.25], ["O", "4c", 0, 0, 0], ["O", "16l", 0.1503, 0.6503, 0.3494]]}}, "values": {"formation_energy_eV_per_atom": -2.739, "energy_above_hull_meV_per_atom": 35, "band_gap_eV": 1.39, "gap_is_direct": true, "least_direct_gap_eV": 1.39, "density_g_per_cm3": 6.81, "volume_Å3_per_atom": 14.65, "magnetic_order": "antiferromagnetic", "kind_of_order_is_decided_in_this_method": true, "net_moment_μB_per_formula_unit": 0.0, "formation_energy_with_spin_orbit_eV_per_atom": -2.736, "band_gap_with_spin_orbit_eV": 1.39, "dimensions_of_bonding": 3, "is_polar": false, "nearest_neighbours_Å": {"Co–O": 1.84, "Sr–O": 2.44, "Ac–O": 2.83}, "neighbours": {"Sr": "8 O (2 at 2.44, 2 at 2.52 and 4 at 2.77 Å)", "Co": "4 O at 1.84 Å [CoO₄ tetrahedron, angles 103 to 113°]", "Ac": "10 O (8 at 2.83 and 2 at 2.87 Å)", "O1": "4 Sr at 2.52 Å and 2 Ac at 2.87 Å", "O2": "1 Co at 1.84 Å, 3 Sr (1 at 2.44 and 2 at 2.77 Å) and 2 Ac at 2.83 Å"}, "shortest_distances_of_other_pairs_Å": {"Sr–Sr": 3.26, "Sr–Co": 3.3, "Co–Ac": 3.39, "Sr–Ac": 3.82}, "lowest_mixture_of_other_formulas": [{"formula": "SrAcCoO4", "space_group": "Fmm2", "share_of_atoms": 0.778, "formation_energy_eV_per_atom": -2.696, "structure_is_by_analogy": true}, {"formula": "SrO", "space_group": "Fm-3m", "share_of_atoms": 0.222, "formation_energy_eV_per_atom": -3.05, "structure_is_from": "the Materials Project"}], "energy_above_that_mixture_meV_per_atom": 35}, "notes_on_the_results": {"notes": ["Through its 8 O, Sr shares faces with 5 Sr and 4 Ac, edges with 2 Co, and corners with 2 Sr, 2 Co and 4 Ac. Through its 4 O, Co shares edges with 4 Sr and 4 Ac, and corners with 4 Sr. Through its 10 O, Ac shares faces with 8 Sr, edges with 4 Co and 4 Ac, and corners with 8 Sr and 2 Ac.", "Occupations of the d shells' natural orbitals, out of 1 for each spin, with U = 2.3 eV on Co: Co, majority 1.00, 0.99 × 4 and minority 0.99, 0.32 × 2, 0.23, 0.20.", "The electrons with a U may settle in several states, and this is the lowest that a search found in this cell."]}, "run_times": {"relaxation_and_ground_state": ["The learned potential PET-OMat, first guess at the structure, which DFT may not use (18 atoms): 13 s on 4 vCPUs (AMD EPYC).", "r²SCAN+U single point, 14 runs: from 19 s (18 atoms, 32 k-points, light settings) to 1.9 min (18 atoms, 144 k-points, spin-polarised) on 4 vCPUs (Intel Xeon), summing to 15 min.", "r²SCAN+U single point, 2 runs (36 atoms, spin-polarised): 55 s (32 k-points, light settings) and 58 s (72 k-points) on 16 vCPUs (Intel Xeon).", "r²SCAN+U search for the lowest filling of the orbitals, 2 runs (spin-polarised, light settings): 52 s (36 atoms, 8 k-points) and 4.6 min (18 atoms, 16 k-points) on 4 vCPUs (Intel Xeon).", "r²SCAN+U relaxation (18 atoms, 32 k-points, spin-polarised, 8 steps): 68 s on 16 vCPUs (Intel Xeon).", "r²SCAN+U single point with band energies, 3 runs (36 atoms, spin-polarised): from 40 s (16 k-points, bands at 10 k-points) to 2.0 min (72 k-points, bands at 42 k-points) on 16 vCPUs (Intel Xeon), summing to 3.9 min.", "r²SCAN+U+SOC single point with band energies (36 atoms, 16 k-points, bands at 10 k-points): 10 min on 16 vCPUs (Intel Xeon).", "Together these used 6.0 vCPU-hours."]}}